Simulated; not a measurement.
{"formula": "LiIn3Cl6", "space_group": "Fm-3m", "property": "effective masses", "method": {"name": "r²SCAN+rVV10 without spin–orbit coupling or phonons, as the bare bands' conductivity masses, averaged over each edge's carriers at 300 K", "program": "The DFT code and BoltzTraP2 26.3.1", "known_error": "In our tests against HSE06 with spin–orbit coupling, r²SCAN's mean masses were 8% off for the electrons of 12 semiconductors and 13% off for the holes of nine, which were mostly too light."}, "notes": ["The distance to the next band is the least at one k-point, among the states within 0.1 eV of the edge.", "The remaining notes are on the crystal's structure and ground state.", "The gap of a halide in r²SCAN+rVV10 is typically 25 to 35% too narrow, by our tests."], "values": {"electron_mass_mₑ": 0.56, "electron_density_of_states_mass_mₑ": 0.55, "effective_density_of_conduction_states_at_300_K_per_cm3": 1e+19, "conduction_bottom_at": "Γ", "distance_to_the_next_conduction_band_eV": 2.8, "hole_mass_mₑ": 1.1, "hole_density_of_states_mass_mₑ": 3.1, "effective_density_of_valence_states_at_300_K_per_cm3": 1.4e+20, "valence_top_at": "X", "distance_to_the_next_valence_band_eV": 0.06}, "structure": {"cell": {"a": 9.984}, "sites": [["Li", "4a", 0, 0, 0], ["In", "4b", 0.5, 0.5, 0.5], ["In", "8c", 0.25, 0.25, 0.25], ["Cl", "24e", 0.2496, 0, 0]], "relaxed_in": "r²SCAN+rVV10", "starting_structure": "a calculated one from the Open Quantum Materials Database"}, "ground_state": {"method": "r²SCAN+rVV10", "program": "dft", "energy_above_hull_meV_per_atom": 19, "magnetic_order": "none"}, "run_times": {"this_property": ["r²SCAN+rVV10 single point with band energies, 2 runs (10 atoms, 4×4×4 k-mesh): 8 s (bands at 16 k-points) and 9 s (bands at 20 k-points) on 4 vCPUs (Intel Xeon).", "r²SCAN+rVV10 single point with band energies, 4 runs (10 atoms, 4×4×4 k-mesh): from 5 s (bands at 186 k-points) to 18 s (bands at 320 k-points) on 16 vCPUs (Intel Xeon), summing to 47 s.", "BoltzTraP2, band interpolation and Boltzmann transport (10 atoms, 3 bands, 275 irreducible k-points): 6 s on 4 vCPUs (AMD EPYC).", "Together these used 14 vCPU-minutes."]}}